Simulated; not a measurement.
{"formula": "MgCd3Te4", "space_group": "Amm2", "property": "band gap's change with temperature", "method": {"name": "the non-adiabatic theory of Allen, Heine and Cardona, with r²SCAN's electrons and harmonic phonons from displaced atoms in a supercell", "program": "VASP 6.6.1, with our DFT code for the Born charges, the electronic permittivity and the expansion's effect on the gap; UPET 0.3.1 for the learned potentials; phonopy 4.13.0 to test the phonons; and our own scripts for the force constants, the longest polar waves, Fröhlich's estimate and the expansion", "known_error": "In our tests on tetrahedral group IV, III–V and II–VI semiconductors, 12 slopes near 300 K were typically 12% off measurement, mostly too gentle, and 15 zero-point shifts 40% off (most against the values in Miglio et al., arXiv:2011.12765), mostly too large in size, but other crystals may err far more: in LiH the method missed nearly all of the gap's measured fall from 0 to 300 K."}, "notes": ["Each shift, and each change of the cell, is from the static crystal, whose atoms are at rest. A band edge's shift is positive upward in energy. The edges' wave vectors are the ground state's, and a real or warm crystal may order its valleys otherwise. Excitons, spin–orbit coupling and the phonons' anharmonicity are left out.", "The thermal expansion is by the quasi-harmonic approximation to first order, in the learned potential PET-OMAD, on a structure that the potential relaxed and DFT didn't. Its strains are put on the cell that is given, and DFT gives their effect on the gap.", "Such potentials' expansions are typically 10 to 20% off measurement, and sometimes far more, and they often err on which axis expands more.", "The phonons were calculated in one supercell, of 64 atoms and with one wave vector for its electrons, and interpolated to a mesh of 20×12×12, with a correction for longer polar waves.", "The interpolation has the atoms' dipoles but not their quadrupoles, which overstates the piezoelectric coupling to sound, and can steepen the gap's fall by a few hundredths of a meV/K.", "With Te, spin–orbit coupling can change an edge and its shift.", "The vibrations are calculated without rVV10, in the cell that was relaxed with it.", "Fröhlich's binding, αħω, is what the field of the polar phonons alone would give a carrier at its band edge, and is only for comparison. Its mass is the square of the mean of √m over directions and over the edge's bands, a polar phonon's energy from the edge.", "The remaining notes are on the crystal's structure and ground state.", "The gap in r²SCAN+rVV10 is typically 20 to 30% too narrow, by our tests.", "With spin–orbit coupling a gap in r²SCAN+rVV10 is usually too narrow, so it needn't be nearer the real one than the gap without."], "caution": "Some of these results are doubtful; see the notes after them.", "values": {"slope_at_300_K_meV_per_K": null, "zero_point_shift_meV": null, "shift_at_300_K_meV": null, "change_from_0_to_300_K_meV": null, "band_gap_at_300_K_in_r²SCAN+rVV10_eV": null, "by_vibrations_at_a_fixed_lattice": {"slope_at_300_K_meV_per_K": -0.39, "zero_point_shift_meV": -45, "shift_at_300_K_meV": -141}, "valence_edge_at_a_fixed_lattice": {"at": "Γ", "slope_at_300_K_meV_per_K": 0.21, "zero_point_shift_meV": 27, "shift_at_300_K_meV": 77}, "conduction_edge_at_a_fixed_lattice": {"at": "Γ", "slope_at_300_K_meV_per_K": -0.18, "zero_point_shift_meV": -18, "shift_at_300_K_meV": -64}, "frohlich_coupling": {"hole": 0.82, "electron": 0.38}, "frohlich_binding_meV": {"hole": 18, "electron": 8}, "frohlich_mass_m_e": {"hole": 0.56, "electron": 0.12}, "mean_electronic_permittivity": 6.7, "mean_static_permittivity": 9.5, "mean_polar_phonon_meV": 22, "mean_phonon_meV": 14, "rms_displacement_along_one_axis_pm": {"Mg": {"0 K": 6.4, "300 K": 14.3}, "Cd": {"0 K": 4.9, "300 K": 15.4}, "Te": {"0 K": 4.3, "300 K": 13.2}}}, "structure": {"cell": {"a": 4.596, "b": 9.184, "c": 12.992}, "sites": [["Mg", "2a", 0, 0, 0], ["Cd", "2a", 0, 0, 0.498], ["Cd", "4e", 0.5, 0.2488, 0.249], ["Te", "2b", 0.5, 0, 0.1212], ["Te", "2b", 0.5, 0, 0.6239], ["Te", "4d", 0, 0.247, 0.8752]], "relaxed_in": "r²SCAN+rVV10", "starting_structure": "a calculated one, made by putting other elements into a structure from the Materials Project or the Crystallography Open Database and relaxing it with the learned potential PET-OMat"}, "ground_state": {"method": "r²SCAN+rVV10", "program": "our DFT code", "energy_above_hull_meV_per_atom": 2, "band_gap_eV": 1.53, "band_gap_with_spin_orbit_eV": 1.28, "magnetic_order": "none"}, "notes_on_the_results": {"notes": ["The expansion changes the volume by +0.35% at 0 K and +0.62% at 300 K, by which temperature it has changed a by +0.12%, b by +0.18% and c by +0.31%.", "That would move the gap by −12 meV at 0 K and −24 meV at 300 K, with a slope of −0.068 meV/K.", "A check by a second learned potential gave no usable result.", "With that expansion the gap's shifts at 0 and 300 K would be −57 and −165 meV, with a slope of −0.455 meV/K. Those totals are too unsure to be among the values, and the shifts at a fixed lattice aren't those of a real crystal.", "Halving that mesh moves the shifts at 0 and 300 K by 12 and 4 meV, and the slope by 0.03 meV/K.", "In VASP's runs for the vibrations, the gap between the wave vectors of the ground state's edges is 1.56 eV before any shift."]}, "run_times": {"this_property": ["Our DFT code, r²SCAN single point (8 atoms, 54 k-points): 10 s on 4 vCPUs (AMD EPYC).", "Our DFT code, r²SCAN DFPT permittivity and Born charges with their ground state (8 atoms, 54 k-points, 250-point k-mesh for the density and further k-points of its own for the field's response): 83 s on 16 vCPUs (AMD EPYC).", "The learned potential PET-OMAD, relaxation, and quasi-harmonic phonons in supercells (8-atom unit cell): 1.7 min on 4 vCPUs (AMD EPYC).", "Our DFT code, r²SCAN+rVV10 single point, 4 runs (8 atoms, 128 k-points): 19 to 20 s each on 4 vCPUs (AMD EPYC), summing to 78 s.", "Our DFT code, r²SCAN+rVV10 single point with band energies, 5 runs (8 atoms, 32 k-points): from 8 s (bands at 1 k-point) to 17 s (bands at 31 k-points) on 4 vCPUs (AMD EPYC), summing to 73 s.", "The learned potential PET-MAD, relaxation, and quasi-harmonic phonons in supercells (8-atom unit cell): 2.5 min on 4 vCPUs (AMD EPYC)."]}}